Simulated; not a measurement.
{"formula": "KMgInCl6", "space_group": "P-31c", "property": "electric field gradients and quadrupole couplings", "method": {"name": "r²SCAN+rVV10", "program": "dft", "known_error": "In our tests on 74 crystals, 83 quadrupole couplings of various elements lay typically 10% from the measured ones, and within 25% four times in five, though small ones can be far off."}, "notes": ["The gradients are for atoms at rest. Vzz is the tensor's principal value of largest size. A coupling is the size of eQVzz/h, for the isotope's tabulated quadrupole moment Q (Stone, IAEA, INDC(NDS)-0833, 2021).", "Spin–orbit coupling is left out, which can move the gradients at and beside In. In our tests it moved some heavy elements' by next to nothing, and Bi's in Bi₂Se₃ by over half.", "The remaining notes are on the crystal's structure and ground state.", "The gap of a halide in r²SCAN+rVV10 is typically 25 to 35% too narrow, by our tests."], "caution": "Some of these results are doubtful; see the notes after them.", "structure": {"cell": {"a": 6.511, "c": 13.451}, "sites": [["K", "2b", 0, 0, 0], ["Mg", "2c", "1/3", "2/3", 0.25], ["In", "2d", "2/3", "1/3", 0.25], ["Cl", "12i", 0.0027, 0.3707, 0.143]], "relaxed_in": "r²SCAN+rVV10", "starting_structure": "a calculated one from the Alexandria database"}, "values": {"sites": {"K": {"Vzz_1e21_V_per_m2": -0.82, "asymmetry": 0.0, "isotope": "39K", "quadrupole_coupling_size_MHz": 1.2, "highest_NQR_line_MHz": 0.598}, "Mg": {"Vzz_1e21_V_per_m2": 0.022, "asymmetry": 0.0, "isotope": "25Mg", "quadrupole_coupling_size_MHz": 0.108, "highest_NQR_line_MHz": 0.032}, "In": {"Vzz_1e21_V_per_m2": 0.3, "asymmetry": 0.0, "isotope": "115In", "quadrupole_coupling_size_MHz": 5.68, "highest_NQR_line_MHz": 0.947}, "Cl": {"Vzz_1e21_V_per_m2": 9.58, "asymmetry": 0.81, "Vzz_axis": "towards a neighbouring In", "isotope": "35Cl", "quadrupole_coupling_size_MHz": 18.9, "highest_NQR_line_MHz": 10.4}}}, "ground_state": {"method": "r²SCAN+rVV10", "program": "dft", "energy_above_hull_meV_per_atom": 0, "magnetic_order": "none"}, "notes_on_the_results": {"notes": ["By Löwdin's projections, Cl's p orbital along the axis of Vzz holds 1.74 electrons, and the two across it 1.93 each on average. These counts move charge from anions to cations, so they compare only between sites with like neighbours, and to about 0.03 electron. In our tests an imbalance of under 0.2 electron followed the gradient poorly.", "Where the asymmetry is near 1, Vzz's sign and axis say little."]}, "run_times": {"this_property": ["r²SCAN+rVV10 single point with electric field gradients (18 atoms, 108 k-points): 9 s on 16 vCPUs (Intel Xeon).", "r²SCAN+rVV10 single point (18 atoms, 108 k-points): 14 s on 16 vCPUs (Intel Xeon).", "Together these used 6.1 vCPU-minutes."]}}